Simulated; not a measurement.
{"material": "amorphous SiO₂/largely crystalline HfO₂ with an oxide layer of 75% Dy and 25% Rb", "family": "dipole layers between amorphous silica and largely crystalline hafnia", "design": {"dopant": "Rb", "codopant": "Dy", "share": 75}, "added_cations_1e14_per_cm2": {"Dy": 5.44, "Rb": 1.81}, "method": "Learned potentials made this structure. NEP89 quenched the two films, and PET-MAD relaxed them, and then, with every mass set to 25 u, melted the middle of the stack at 5000 K, held it at 3200 K for 4.5 ps, cooled it to 1400 K in 9 ps and then to 100 K, and relaxed it. r²SCAN in our DFT code at 500 eV (PAW, Γ point, dipole correction) then relaxed it for up to 12 steps, towards 0.12 eV/Å. Atoms tagged 0 stayed where the potentials put them, and those tagged 2 moved as one body. The undoped stacks' and crystalline oxides' values were calculated beforehand in our DFT code, with the same PAW files. A threshold shift is the vacuum step of a blank, which is the same stack with a layer of HfO₂, less this stack's. The learned potential is poor for open 4f shells, so it melted Y in place of Dy, and only the DFT relaxation tells the two apart. There Dy is trivalent, with its 4f electrons held in the core, so their levels are left out of the gap.", "check_against_measurements": "This method missed its check: for six elements, differences between mean shifts were 0.32 V off, where 0.25 was allowed and predicting no change gives 0.44. That supports a large change's direction, and not its size. The other quantities are unchecked. Measured with Dy alone, in other stacks: about −0.25 V from a 1 nm cap, of which an unknown share reached the interface (Van Elshocht et al., Journal of Vacuum Science and Technology B 27, 209, 2009). No measured shift was compared for Rb.", "limits": "There is no silicon channel, gate metal or fixed charge, and the layer was put at the interface by hand. The potentials have no explicit long-range electrostatics. PET-MAD's energies favour large dipoles more than r²SCAN's do, so it probably exaggerates differences between layers. The slab's free faces can set its gap. The melt's height is fixed by an assumed volume for each oxide, which the added thickness mostly repeats.", "note": "This is one small glass. Its step scatters from glass to glass by 0.6 to 1.2 V, depending on the layer, so only the mean of many is a prediction. A state's shares are as our DFT code divides it among the atoms, and another division would give other shares.", "caution": "Some of these results are doubtful; see the notes after them.", "zero_of_the_shifts": "The blank only adds HfO₂ to HfO₂, which should shift nothing, yet its vacuum step lies 0.26 ± 0.05 V from that of the stack with no layer, for an unknown cause. So the zero of these shifts is unsure by about that much, and those from the blank were mostly more negative than the measured ones.", "threshold_shift_of_all_cells_V": {"mean": -0.789, "standard_error": 0.092, "cells": 127, "mean_from_the_stack_with_no_layer": -0.521}, "r2SCAN": {"vacuum_step_hafnia_less_silica_eV": -0.396, "slab_gap_eV": 4.02, "highest_filled_state_shares": {"O": 0.94, "Si": 0.02, "Hf": 0.03, "Dy": 0.01, "Rb": 0.0}, "lowest_empty_state_shares": {"O": 0.54, "Si": 0.04, "Hf": 0.19, "Dy": 0.19, "Rb": 0.04}, "threshold_shift_V": -0.749, "largest_force_left_eV_per_angstrom": 0.099, "dopants": {"Dy": {"effective_coordination_number": 5.09, "oxygen_bond_angstrom": 2.24, "share_of_its_oxygens_on_Si": 0.39, "share_of_its_oxygens_on_Hf": 0.57}, "Rb": {"effective_coordination_number": 5.06, "oxygen_bond_angstrom": 2.944, "share_of_its_oxygens_on_Si": 0.73, "share_of_its_oxygens_on_Hf": 0.27}}, "Si_O_Si_bridges": 44, "oxygens_on_one_Si": 8, "O_O_bonds": 0}, "structure_from_the_learned_potentials": {"cell_angstrom": [10.5, 10.5, 29.0], "elements": "O O O O O O O O O Si O O Si Si O Si Si Si O O O O O O O Si O O O O O Si O O O O O O O O O O Si Si Si O Si O O O Si O O O Si Si O O Si Si Si O Si O Si Si O O Si O Si Si O Hf O O Hf Hf Hf O O Hf Hf O O O O Hf O O O O Hf Hf Hf Hf Hf O O O O Hf Hf O O O Hf O Hf O O O Hf Hf O O Hf O O Hf O Hf O O O Hf Hf O O O O O O Hf O O O O O O O O O O Dy Rb O O O Dy Dy O Rb O Dy O Dy O O Dy O O", "tags": "011011101101010001010010001001110010000111001101111111010001000001001111211122121221111211221111112221122222122211212222221212211111221222121111111111111111111111", "positions_angstrom": [[2.528, 2.356, 7.706], [2.964, 8.202, 10.86], [9.259, 0.445, 10.439], [9.384, 2.866, 5.433], [2.952, 1.864, 12.121], [1.151, 3.663, 12.229], [5.299, 1.669, 13.365], [5.701, 1.542, 8.091], [7.725, 1.77, 12.357], [2.406, 8.708, 9.379], [9.777, 0.232, 5.703], [10.408, 5.807, 11.564], [1.121, 2.605, 8.48], [0.214, 0.561, 13.939], [4.651, 5.591, 5.163], [5.046, 5.304, 8.318], [5.757, 1.38, 6.478], [9.991, 9.674, 9.686], [10.267, 6.33, 7.519], [1.651, 10.493, 14.367], [6.161, 8.542, 7.821], [0.676, 4.146, 8.323], [7.854, 6.587, 14.948], [8.3, 8.687, 6.151], [2.06, 7.514, 8.304], [2.782, 2.344, 6.087], [4.281, 10.098, 12.198], [6.246, 7.569, 5.378], [6.214, 5.723, 7.286], [9.728, 8.19, 10.33], [1.159, 9.727, 9.607], [10.121, 4.267, 12.118], [2.756, 3.814, 5.399], [6.211, 10.37, 6.004], [7.459, 2.28, 9.795], [10.495, 1.789, 7.638], [9.468, 9.701, 8.157], [2.093, 6.323, 5.994], [4.251, 1.66, 5.865], [3.796, 9.23, 8.688], [1.348, 2.166, 10.027], [5.585, 8.68, 10.48], [6.706, 8.83, 6.324], [8.045, 3.649, 6.019], [4.421, 8.582, 11.64], [9.488, 3.188, 11.023], [3.29, 5.213, 5.982], [7.916, 6.803, 11.624], [5.613, 2.833, 17.953], [4.762, 6.67, 9.152], [6.731, 2.544, 13.424], [5.435, 4.004, 9.244], [5.06, 1.756, 10.672], [9.253, 4.333, 13.432], [1.117, 7.121, 7.033], [8.53, 1.858, 10.942], [1.428, 1.684, 5.438], [7.371, 4.934, 5.191], [9.78, 4.975, 8.285], [1.432, 2.148, 11.67], [6.162, 5.963, 5.68], [6.855, 2.518, 6.043], [9.676, 9.382, 6.586], [8.59, 4.231, 7.459], [10.389, 1.69, 6.007], [5.116, 8.29, 8.988], [3.717, 4.89, 7.512], [0.492, 8.458, 6.341], [4.416, 1.2, 12.063], [9.012, 5.629, 9.538], [5.897, 2.414, 9.44], [9.24, 6.683, 10.768], [3.598, 9.068, 23.837], [3.63, 3.953, 17.976], [5.446, 0.318, 18.244], [5.326, 5.349, 18.141], [1.849, 2.667, 23.407], [1.85, 7.916, 23.404], [0.23, 4.411, 18.199], [7.101, 6.627, 23.773], [2.086, 5.432, 18.153], [3.598, 5.252, 22.306], [5.349, 7.915, 23.405], [1.661, 2.919, 17.92], [7.237, 9.988, 16.336], [1.785, 0.353, 18.256], [7.063, 5.472, 20.178], [0.102, 0.002, 22.306], [0.14, 5.504, 20.026], [1.914, 8.319, 18.097], [0.097, 3.818, 23.83], [5.348, 9.382, 22.017], [1.751, 1.728, 19.7], [5.375, 1.64, 19.734], [5.271, 6.824, 19.659], [0.146, 9.476, 18.455], [7.07, 4.231, 18.553], [0.109, 4.932, 16.312], [0.1, 6.628, 23.773], [3.6, 1.378, 23.779], [1.85, 4.132, 22.015], [7.057, 9.442, 18.463], [3.624, 9.518, 18.421], [8.851, 9.386, 22.013], [1.851, 1.405, 21.825], [8.852, 6.657, 21.819], [8.849, 2.665, 23.399], [0.1, 9.07, 23.831], [8.851, 1.666, 19.776], [7.096, 3.816, 23.826], [5.346, 1.403, 21.819], [7.1, 1.376, 23.77], [8.845, 6.879, 19.648], [1.946, 6.843, 19.661], [5.349, 6.654, 21.821], [7.102, 7.963, 19.886], [5.347, 2.666, 23.4], [8.848, 4.135, 22.012], [8.855, 1.406, 21.817], [0.098, 5.251, 22.305], [1.852, 6.654, 21.821], [7.099, 10.5, 22.304], [0.108, 0.294, 20.18], [3.599, 3.819, 23.832], [3.679, 10.354, 16.452], [7.098, 5.252, 22.304], [3.599, 0.001, 22.31], [10.467, 2.835, 19.716], [8.79, 8.249, 17.969], [5.316, 8.294, 18.107], [3.63, 5.54, 20.207], [3.628, 0.284, 20.121], [1.852, 9.38, 22.013], [8.85, 7.918, 23.401], [3.615, 8.039, 19.933], [3.599, 6.627, 23.776], [0.099, 1.377, 23.776], [5.347, 4.133, 22.01], [0.08, 7.974, 19.846], [7.1, 9.068, 23.83], [7.062, 0.23, 20.18], [9.376, 10.146, 14.13], [8.823, 0.344, 18.317], [3.666, 2.796, 16.283], [6.671, 6.215, 13.148], [2.991, 5.386, 11.161], [6.382, 4.085, 13.138], [7.207, 2.337, 14.988], [0.015, 1.848, 15.011], [8.791, 4.586, 15.48], [8.75, 8.55, 15.636], [8.698, 5.475, 18.163], [2.631, 8.081, 15.134], [8.579, 3.033, 17.519], [1.964, 1.264, 16.176], [4.781, 7.454, 12.718], [8.812, 1.133, 16.193], [3.599, 2.78, 19.618], [10.377, 9.826, 16.511], [5.314, 1.293, 16.223], [0.39, 1.144, 12.384], [7.156, 2.803, 19.978]]}, "structure_after_r2SCAN": {"cell_angstrom": [10.5, 10.5, 29.0], "elements": "O O O O O O O O O Si O O Si Si O Si Si Si O O O O O O O Si O O O O O Si O O O O O O O O O O Si Si Si O Si O O O Si O O O Si Si O O Si Si Si O Si O Si Si O O Si O Si Si O Hf O O Hf Hf Hf O O Hf Hf O O O O Hf O O O O Hf Hf Hf Hf Hf O O O O Hf Hf O O O Hf O Hf O O O Hf Hf O O Hf O O Hf O Hf O O O Hf Hf O O O O O O Hf O O O O O O O O O O Dy Rb O O O Dy Dy O Rb O Dy O Dy O O Dy O O", "tags": "011011101101010001010010001001110010000111001101111111010001000001001111211122121221111211221111112221122222122211212222221212211111221222121111111111111111111111", "positions_angstrom": [[2.528, 2.356, 7.706], [2.98, 8.2, 10.85], [9.285, 0.461, 10.376], [9.384, 2.866, 5.433], [3.058, 1.963, 12.103], [1.178, 3.66, 12.208], [5.411, 1.634, 13.328], [5.701, 1.542, 8.091], [7.789, 1.8, 12.246], [2.417, 8.704, 9.373], [9.777, 0.232, 5.703], [10.448, 5.81, 11.527], [1.121, 2.605, 8.48], [0.352, 0.439, 13.731], [4.651, 5.591, 5.163], [5.046, 5.304, 8.318], [5.757, 1.38, 6.478], [10.025, 9.679, 9.672], [10.267, 6.33, 7.519], [1.79, 10.355, 14.104], [6.161, 8.542, 7.821], [0.676, 4.146, 8.323], [7.934, 6.542, 14.798], [8.3, 8.687, 6.151], [2.06, 7.514, 8.304], [2.782, 2.344, 6.087], [4.29, 10.12, 12.156], [6.246, 7.569, 5.378], [6.214, 5.723, 7.286], [9.787, 8.194, 10.317], [1.186, 9.745, 9.572], [10.153, 4.256, 12.036], [2.756, 3.814, 5.399], [6.211, 10.37, 6.004], [7.514, 2.328, 9.698], [10.495, 1.789, 7.638], [9.468, 9.701, 8.157], [2.093, 6.323, 5.994], [4.251, 1.66, 5.865], [3.801, 9.226, 8.674], [1.442, 2.189, 9.998], [5.595, 8.686, 10.466], [6.706, 8.83, 6.324], [8.045, 3.649, 6.019], [4.43, 8.599, 11.625], [9.568, 3.196, 10.896], [3.29, 5.213, 5.982], [7.954, 6.846, 11.598], [5.766, 2.766, 17.672], [4.763, 6.667, 9.155], [6.809, 2.588, 13.297], [5.44, 4.006, 9.239], [5.152, 1.748, 10.66], [9.203, 4.282, 13.289], [1.117, 7.121, 7.033], [8.586, 1.886, 10.836], [1.428, 1.684, 5.438], [7.371, 4.934, 5.191], [9.78, 4.975, 8.285], [1.526, 2.169, 11.627], [6.162, 5.963, 5.68], [6.855, 2.518, 6.043], [9.676, 9.382, 6.586], [8.59, 4.231, 7.459], [10.389, 1.69, 6.007], [5.115, 8.287, 8.984], [3.717, 4.89, 7.512], [0.492, 8.458, 6.341], [4.484, 1.213, 12.04], [9.011, 5.64, 9.53], [5.937, 2.428, 9.418], [9.277, 6.697, 10.749], [3.762, 9.014, 23.517], [3.795, 3.886, 17.685], [5.595, 0.247, 17.951], [5.485, 5.282, 17.823], [2.013, 2.613, 23.087], [2.013, 7.862, 23.084], [0.425, 4.332, 17.907], [7.264, 6.573, 23.453], [2.254, 5.368, 17.835], [3.762, 5.198, 21.986], [5.513, 7.861, 23.085], [1.838, 2.846, 17.624], [7.377, 9.96, 16.042], [1.947, 0.282, 17.943], [7.223, 5.425, 19.857], [0.266, -0.052, 21.986], [0.298, 5.447, 19.697], [2.072, 8.247, 17.796], [0.26, 3.764, 23.51], [5.511, 9.328, 21.697], [1.917, 1.655, 19.398], [5.531, 1.577, 19.436], [5.43, 6.764, 19.344], [0.299, 9.41, 18.156], [7.212, 4.157, 18.281], [0.26, 4.806, 16.01], [0.263, 6.574, 23.453], [3.764, 1.324, 23.459], [2.013, 4.077, 21.695], [7.211, 9.383, 18.177], [3.786, 9.454, 18.122], [9.015, 9.332, 21.693], [2.015, 1.351, 21.505], [9.016, 6.603, 21.499], [9.012, 2.611, 23.08], [0.264, 9.016, 23.511], [9.012, 1.617, 19.461], [7.26, 3.762, 23.506], [5.509, 1.349, 21.499], [7.264, 1.322, 23.45], [8.999, 6.809, 19.324], [2.107, 6.783, 19.348], [5.512, 6.6, 21.502], [7.266, 7.911, 19.586], [5.511, 2.612, 23.08], [9.012, 4.081, 21.692], [9.018, 1.352, 21.497], [0.262, 5.197, 21.985], [2.015, 6.599, 21.502], [7.263, 10.446, 21.984], [0.27, 0.237, 19.86], [3.763, 3.765, 23.513], [3.846, 10.275, 16.154], [7.262, 5.198, 21.985], [3.763, -0.053, 21.99], [10.637, 2.773, 19.416], [8.933, 8.179, 17.661], [5.484, 8.225, 17.801], [3.795, 5.478, 19.874], [3.781, 0.226, 19.806], [2.015, 9.326, 21.693], [9.014, 7.864, 23.081], [3.777, 7.981, 19.622], [3.762, 6.572, 23.457], [0.263, 1.323, 23.457], [5.51, 4.079, 21.69], [0.226, 7.911, 19.532], [7.263, 9.014, 23.51], [7.233, 0.179, 19.857], [9.483, 10.073, 13.863], [8.994, 0.27, 18.012], [3.829, 2.723, 15.993], [6.684, 6.21, 13.087], [3.151, 5.327, 11.316], [6.344, 4.086, 12.949], [7.351, 2.412, 14.833], [0.188, 1.727, 14.79], [8.846, 4.572, 15.373], [8.864, 8.512, 15.364], [8.84, 5.396, 17.827], [2.638, 7.954, 14.966], [8.732, 2.935, 17.293], [2.148, 1.188, 15.895], [4.794, 7.464, 12.694], [8.953, 1.093, 15.93], [3.759, 2.715, 19.321], [10.535, 9.73, 16.209], [5.474, 1.229, 15.95], [0.51, 1.085, 12.212], [7.309, 2.746, 19.706]]}, "notes_on_the_results": {"known_limit": "Where our DFT code holds a lanthanide's 4f shell in the core, it uses pslibrary's PAW files with an added f projector. That projector was set by agreement with VASP, so a repeat in VASP isn't wholly independent. "}, "run_times": ["melt and quench of 2 cells with the learned potential PET-MAD, 64 runs (162 atoms): 2,013 to 7,165 s each on 4 vCPUs (AMD EPYC, Intel Xeon).", "r²SCAN relaxation in our DFT code, 127 runs (162 atoms): 134 to 1,082 s each on 16 vCPUs (AMD EPYC, Intel Xeon).", "HSE06 single point in our DFT code, 4 runs (162 atoms): 441 to 840 s each on 16 vCPUs (AMD EPYC, Intel Xeon)."]}